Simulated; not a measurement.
{"formula": "Zr5PdSb3", "space_group": "P6_3/mcm", "property": "orbital make-up of the electronic states", "method": {"name": "r²SCAN, with Löwdin's projections of the states", "program": "our DFT code", "known_error": "In our tests on 61 crystals, our DFT code and VASP agreed within 0.05 eV on a centre and 1 point on a share nine times in ten, but another choice of orbitals often changes a share by 10 to 60% of itself, and typically moves a centre by 0.1 eV, or by 0.3 for an early metal's d and 0.7 for a metal's p."}, "notes": ["Our DFT code projects the states on free atoms' orbitals, made orthogonal by Löwdin's method, and our own script averages over energy, so counts and shares are approximate.", "A shell's centre is the mean energy of the middle 80% of its filled states, over all its element's atoms, and its marks are the means around their 10% and 90% points. Its count includes its share of the bonds, so a formally empty shell has one too.", "Energies are from the Fermi level, and states are counted down to −12 eV, or −17 for Zr 4d, Sb 5s and Sb 5p. A shell may have gaps between its marks, so its centre is a mean and needn't be a level. Weight in a distant band can pull a mark far out, and the centre too.", "Densities of states are of both spins, and are converged to about 5%, except beside narrow peaks and in dips. Those at the Fermi level are averaged over about 0.1 eV, so beside a steep edge they take in its tail.", "The rest of the states lies in shells that aren't named, such as most elements' outer s, or in no orbital, as between the atoms. Most metals' empty p shells aren't projected on, so their neighbours' counts and shares take in part of that weight.", "These states are calculated without spin–orbit coupling, which would split Sb 5p."], "structure": {"cell": {"a": 8.698, "c": 5.822}, "sites": [["Zr", "4d", "1/3", "2/3", 0], ["Zr", "6g", 0.2713, 0, 0.25], ["Pd", "2b", 0, 0, 0], ["Sb", "6g", 0.6166, 0, 0.25]], "relaxed_in": "r²SCAN", "starting_structure": "a calculated one from the Open Quantum Materials Database"}, "values": {"filled_shells": {"Zr 4d": {"electrons_per_atom": 3.2, "centre_eV": -2.07, "lower_mark_eV": -5.7, "upper_mark_eV": -0.3}, "Pd 4d": {"electrons_per_atom": 9.2, "centre_eV": -3.65, "lower_mark_eV": -4.8, "upper_mark_eV": -2.0}, "Sb 5s": {"electrons_per_atom": 1.5, "centre_eV": -10.28, "lower_mark_eV": -11.1, "upper_mark_eV": -7.7}, "Sb 5p": {"electrons_per_atom": 3.6, "centre_eV": -3.67, "lower_mark_eV": -5.4, "upper_mark_eV": -1.8}}, "states_at_the_fermi_level_per_eV_per_atom": 0.6, "mean_states_per_eV_per_atom_in_ranges_from_the_fermi_level": {"−1.5 to 0 eV": 0.69, "−0.3 to 0 eV": 0.77, "0 to 0.3 eV": 0.43, "0 to 1.5 eV": 0.58}, "shares_at_the_fermi_level_percent": {"Zr 4d": 83, "Sb 5p": 5, "Pd 4d": 3, "Sb 5s": 1, "the rest": 9}, "states_at_the_fermi_level_per_eV_per_atom_of_its_element": {"Zr 4d": 0.9, "Pd 4d": 0.15, "Sb 5s": 0.012, "Sb 5p": 0.086}}, "ground_state": {"method": "r²SCAN", "program": "our DFT code", "energy_above_hull_meV_per_atom": 0, "magnetic_order": "none"}, "notes_on_the_results": {"notes": ["Within 1.5 eV of the Fermi level the density of states, per eV and atom and averaged over about 0.1 eV, is highest (1.01) at −1.15 eV. It stays above half of that from −1.33 to +0.08 eV. Within 1.5 eV of the Fermi level it is lowest (0.36) at −1.45 eV."]}, "run_times": {"this_property": ["Our DFT code, r²SCAN single point with density of states (18 atoms, 150 k-points, 891-point k-mesh for the density of states): 41 s on 16 vCPUs (AMD EPYC)."]}}